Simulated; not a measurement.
{"formula": "C9H7NO4", "space_group": "P2_1", "property": "Bader charges", "method": {"name": "r²SCAN+rVV10, with Bader's analysis of the density", "program": "our DFT code", "known_error": "In our tests on over 100 crystals, our DFT code's and VASP's mean charges of an element differed by 0.01 e in the median, and by about 0.3 e at most, in perchlorates, where our DFT code's match a calculation with all the electrons."}, "notes": ["Sites are numbered by element in the order of the structure's list, and are given only where an element's atoms differ by 0.05 e or more.", "A Bader charge is not an oxidation state: in a salt it's usually smaller, and in an alloy it also counts how the atoms share the space.", "Our own script averages the atoms' charges, and gives any maximum of the density on a bond between two like atoms of a non-metal or metalloid to those atoms.", "The remaining notes are on the crystal's structure and ground state.", "In a crystal of molecules, the gap in r²SCAN+rVV10 was typically 35 to 45% narrower than by G₀W₀ in our tests."], "values": {"mean_charges_e": {"C": 0.2, "H": 0.19, "O": -0.87, "N": 0.36}, "charges_of_unlike_sites_e": {"C1": -0.02, "C2": 0.01, "C3": -0.02, "C4": 0.02, "C5": 0.03, "C6": 0.22, "C7": -0.02, "C8": -0.02, "C9": 1.62, "H1": 0.09, "H2": 0.11, "H3": 0.11, "H4": 0.08, "H5": 0.13, "H6": 0.12, "H7": 0.66, "O1": -0.48, "O2": -1.23, "O3": -0.51, "O4": -1.26}, "mean_basin_volumes_Å3": {"C": 9.6, "H": 5.1, "O": 16.4, "N": 7.0}}, "structure": {"cell": {"a": 3.594, "b": 6.957, "c": 15.847, "beta": 98.82}, "sites": [["C", "2a", 0.0332, 0, 0.2844], ["C", "2a", 0.0502, 0.1259, 0.1431], ["C", "2a", 0.1137, 0.148, 0.2314], ["C", "2a", 0.0926, 0.4537, 0.8919], ["C", "2a", 0.1123, 0.3242, 0.7486], ["C", "2a", 0.1725, 0.3069, 0.8382], ["C", "2a", 0.1729, 0.1678, 0.6911], ["C", "2a", 0.2727, 0.1953, 0.6138], ["C", "2a", 0.3519, 0.0371, 0.5589], ["H", "2a", 0.097, 0.0174, 0.3531], ["H", "2a", 0.1145, 0.2411, 0.1018], ["H", "2a", 0.142, 0.022, 0.7128], ["H", "2a", 0.2357, 0.28, 0.2595], ["H", "2a", 0.1509, 0.4336, 0.9602], ["H", "2a", 0.3244, 0.3367, 0.5895], ["H", "2a", 0.3883, 0.7627, 0.5489], ["O", "2a", 0.2829, 0.0988, 0.9525], ["O", "2a", 0.2961, 0.8625, 0.5867], ["O", "2a", 0.4754, 0.5283, 0.1604], ["O", "2a", 0.4743, 0.065, 0.491], ["N", "2a", 0.3361, 0.1327, 0.8794]], "relaxed_in": "r²SCAN+rVV10", "starting_structure": "a measured one from the Crystallography Open Database"}, "ground_state": {"method": "r²SCAN+rVV10", "program": "our DFT code", "energy_above_hull_meV_per_atom": 378, "magnetic_order": "none"}, "notes_on_the_results": {"notes": ["The remaining notes are on the crystal's structure and ground state.", "Its volume ends 6% smaller than in the measured structure from which it began. The calculation leaves out thermal and zero-point expansion."]}, "run_times": {"this_property": ["Our DFT code, r²SCAN+rVV10 single point with Bader charges (42 atoms, 108 k-points): 29 s on 16 vCPUs (AMD EPYC)."]}}